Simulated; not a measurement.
{"formula": "Ni5Pd3", "space_group": "P4/mmm", "property": "optical response and colour of a metal", "method": {"name": "r²SCAN", "program": "dft", "known_error": "In our tests on 21 metals, its reflectance near 633 nm missed the measured one by 4 percentage points in the median, but by 19 to 28 in copper, TiN and AuAl₂, and in an earlier test by 38 in VN."}, "notes": ["The spectrum is that of independent particles, without local fields or spin–orbit coupling. The free electrons' damping isn't calculated, but taken as 0.1 eV. The transitions between bands are smeared by 0.1 eV, and their lifetimes, which would smooth peaks and dips, are left out.", "A reflectance is a flat surface's at normal incidence, and the colour is that of its mirror reflection in daylight. They and ε are means over polarisations. The film is free-standing and has that mean ε, and the sunlight is AM1.5G. The sphere is far smaller than the wavelength, and a value for a range is a mean over photon energy.", "These are the figures of the magnetic order that is given, and can change much with that order. The plasma energy and colour can be far off if the moments are false.", "The lowest plasmon is taken as the first energy at which ε₁ rises through zero with an ε₂ under 2, or under 5 if that zero is sharp. The strongest peak of energy loss can lie far higher. Over 8 eV ε₁ often grazes zero, so the plasmon can be many eV wide, and another zero could have counted. Its energy hasn't been tested against measurement.", "The remaining notes are on the crystal's structure and ground state.", "r²SCAN can give a metal moments that are too large, or that the real one lacks, and can choose the wrong order."], "caution": "The crystal's structure or ground state is in some doubt; see the notes after the results.", "structure": {"cell": {"a": 2.633, "c": 14.163}, "sites": [["Ni", "1a", 0, 0, 0], ["Ni", "2g", 0, 0, 0.2229], ["Ni", "2h", 0.5, 0.5, 0.1129], ["Pd", "1b", 0, 0, 0.5], ["Pd", "2h", 0.5, 0.5, 0.3507]], "relaxed_in": "r²SCAN", "starting_structure": "a calculated one from the Alexandria database"}, "values": {"unscreened_plasma_energy_of_free_electrons_eV": 6.1, "least_unscreened_plasma_energy_over_polarisations_eV": 5.34, "polarisation_of_plasmon_and_onset": "across c", "lowest_plasmon_eV": 8.29, "interband_onset_eV": null, "reflectance_percent": {"450 nm": 67, "550 nm": 68, "633 nm": 71, "650 nm": 72}, "permittivity_at_633_nm": {"ε1": -15, "ε2": 18}, "interband_ε2": {"0.5 eV": 107, "0.75 eV": 54, "1 eV": 42, "1.25 eV": 36, "1.5 eV": 27, "2 eV": 18, "3 eV": 10, "5 eV": 5.0}, "plasmonic_quality_−ε1/ε2_at_633_nm": 0.82, "colour_CIELAB": {"L*": 86, "a*": 1, "b*": 2, "C*": 2}, "sunlight_absorbed_by_an_opaque_piece_percent": 25, "daylight_through_a_10_nm_film_percent": 22, "width_of_hyperbolic_range_eV": 0.0, "absorption_of_a_small_sphere_in_water_um2_per_um3": {"400 to 700 nm": 15, "700 to 1350 nm": 2.9}, "mean_interband_ε2_from_800_to_2500_nm": 47}, "ground_state": {"method": "r²SCAN", "program": "dft", "energy_above_hull_meV_per_atom": 48, "magnetic_order": "ferromagnetic", "kind_of_order_is_decided_in_this_method": false}, "notes_on_the_results": {"notes": ["The free electrons' plasma energy is 6.10 eV (6.5 across c and 5.3 along c). The plasmon is given for light polarised across c, where the crystal conducts best. With the transitions between bands, the lowest plasmon lies at 8.29 eV, where that polarisation's ε₁ rises through zero and ε₂, with the free electrons' part, is 1.9. By axis, the lowest plasmons are: none under 8 eV across c and 7.98 eV along c.", "Up to 8 eV, the mean ε₂ of the transitions between bands has a local peak of 6.1 at 5.6 eV. For light polarised across c, the ε₂ of the transitions between bands is already over 1 at 0.3 eV, the lowest energy that is looked at, so no onset is given. A clear window, in which it stays under 1 just above the plasmon, is looked for only where the plasmon lies under 5 eV.", "At 633 nm, depending on the polarisation, it reflects 72% across c and 69% along c, a contrast of 3 points.", "The absorption of a small sphere of it in water has no strong, clear peak between 0.5 and 5 eV, but rises to 89 μm² per μm³ by 5 eV. The sphere's plasmon needs ε₁ near −3.5 and a small ε₂.", "The remaining notes are on the crystal's structure and ground state.", "The magnetic order is undecided, since the lowest states are too close to rank with confidence."]}, "run_times": {"this_property": ["r²SCAN single point with independent-particle optics (8 atoms, 900 k-points, 72 empty bands, spin-polarised): 31 min on 4 vCPUs (AMD EPYC)."]}}